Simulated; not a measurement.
{"formula": "CaCF", "space_group": "C2/m", "property": "electric field gradients and quadrupole couplings", "method": {"name": "r²SCAN", "program": "dft", "known_error": "In our tests on 74 crystals, 83 quadrupole couplings of various elements lay typically 10% from the measured ones, and within 25% four times in five, though small ones can be far off."}, "notes": ["The gradients are for atoms at rest. Vzz is the tensor's principal value of largest size. A coupling is the size of eQVzz/h, for the isotope's tabulated quadrupole moment Q (Stone, IAEA, INDC(NDS)-0833, 2021).", "The remaining notes are on the crystal's structure and ground state.", "The gap in r²SCAN is typically 20 to 30% too narrow, by our tests."], "caution": "Some of these results are doubtful; see the notes after them.", "structure": {"cell": {"a": 5.716, "b": 5.266, "c": 5.98, "beta": 104.76}, "sites": [["Ca", "4i", 0.1986, 0, 0.2759], ["C", "4g", 0, 0.3811, 0], ["F", "4h", 0, 0.2447, 0.5]], "relaxed_in": "r²SCAN", "starting_structure": "a calculated one from the Alexandria database"}, "values": {"sites": {"Ca": {"Vzz_1e21_V_per_m2": 0.45, "asymmetry": 0.96, "Vzz_axis": "at 36° to its shortest bond (to F)", "isotope": "43Ca", "quadrupole_coupling_size_MHz": 0.443, "highest_NQR_line_MHz": 0.086}, "C": {"Vzz_1e21_V_per_m2": -6.43, "asymmetry": 0.03}, "F": {"Vzz_1e21_V_per_m2": -1.65, "asymmetry": 0.36}}}, "ground_state": {"method": "r²SCAN", "program": "dft", "energy_above_hull_meV_per_atom": 72, "magnetic_order": "none"}, "notes_on_the_results": {"notes": ["Where the asymmetry is near 1, Vzz's sign and axis say little."]}, "run_times": {"this_property": ["r²SCAN single point with electric field gradients (6 atoms, 484 k-points): 10 s on 4 vCPUs (Intel Xeon)."]}}